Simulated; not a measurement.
{"formula": "Bi5Al2O12", "space_group": "C2/m", "property": "electric field gradients and quadrupole couplings", "method": {"name": "r²SCAN", "program": "dft", "known_error": "In our tests on 74 crystals, none a known magnet or with a U, 83 quadrupole couplings lay typically 10% from the measured ones, but small ones can be far off, and in four salts with nearly degenerate d orbitals Fe's Mössbauer splittings were mostly 1.6 to 3 times too large."}, "notes": ["The gradients are for atoms at rest. Vzz is the tensor's principal value of largest size. A coupling is the size of eQVzz/h, for the isotope's tabulated quadrupole moment Q (Stone, IAEA, INDC(NDS)-0833, 2021, and for Bi arXiv:2503.19488). A site's number counts its element's sites in the structure's order. The gradients are calculated with harder PAW data than usual, which can change the gradients at elements other than Bi by about a tenth.", "Spin–orbit coupling is left out, which can move the gradients at and beside Bi. In our tests it moved some heavy elements' by next to nothing, and Bi's in Bi₂Se₃ by over half.", "The gradients are those of the magnetic state, whose order, uneven filling of the orbitals or slight distortion can give a site a gradient or an asymmetry that the structure's symmetry forbids. Where it makes a site's atoms differ, the largest is given. An NQR line leaves out the hyperfine field of that order, which would split it.", "The remaining notes are on the crystal's structure and ground state.", "Without a U, r²SCAN can turn an insulating oxide or halide with moments into a metal.", "r²SCAN can give a metal moments that are too large, or that the real one lacks, and can choose the wrong order."], "caution": "Some of these results are doubtful; see the notes after them.", "structure": {"cell": {"a": 12.463, "b": 5.971, "c": 7.015, "beta": 106.53}, "sites": [["Bi", "2a", 0, 0, 0], ["Bi", "4i", 0.3134, 0, 0.6581], ["Bi", "4i", 0.3224, 0, 0.152], ["Al", "4h", 0, 0.2347, 0.5], ["O", "4i", 0.0016, 0, 0.6838], ["O", "4i", 0.4999, 0, 0.679], ["O", "8j", 0.1298, 0.2386, 0.0667], ["O", "8j", 0.158, 0.2667, 0.5791]], "relaxed_in": "r²SCAN", "starting_structure": "a calculated one from the Alexandria database"}, "values": {"sites": {"Bi1": {"Vzz_1e21_V_per_m2": 25.5, "asymmetry": 0.6, "Vzz_axis": "along c (towards a neighbouring O)", "isotope": "209Bi", "quadrupole_coupling_size_MHz": 260, "highest_NQR_line_MHz": 42.0}, "Bi2": {"Vzz_1e21_V_per_m2": -19.3, "asymmetry": 0.11, "Vzz_axis": "at 41° to its shortest bond (to O)", "isotope": "209Bi", "quadrupole_coupling_size_MHz": 196, "highest_NQR_line_MHz": 32.7}, "Bi3": {"Vzz_1e21_V_per_m2": -28.4, "asymmetry": 0.35, "Vzz_axis": "at 24° to its shortest bond (to O)", "isotope": "209Bi", "quadrupole_coupling_size_MHz": 290, "highest_NQR_line_MHz": 47.9}, "Al": {"Vzz_1e21_V_per_m2": 1.11, "asymmetry": 0.92, "isotope": "27Al", "quadrupole_coupling_size_MHz": 3.93, "highest_NQR_line_MHz": 1.05}, "O1": {"Vzz_1e21_V_per_m2": 8.39, "asymmetry": 0.8, "isotope": "17O", "quadrupole_coupling_size_MHz": 5.2, "highest_NQR_line_MHz": 1.42}, "O2": {"Vzz_1e21_V_per_m2": 5.21, "asymmetry": 0.74, "isotope": "17O", "quadrupole_coupling_size_MHz": 3.23, "highest_NQR_line_MHz": 0.891}, "O3": {"Vzz_1e21_V_per_m2": 10.1, "asymmetry": 0.53, "isotope": "17O", "quadrupole_coupling_size_MHz": 6.23, "highest_NQR_line_MHz": 1.78}, "O4": {"Vzz_1e21_V_per_m2": 3.07, "asymmetry": 0.25, "isotope": "17O", "quadrupole_coupling_size_MHz": 1.9, "highest_NQR_line_MHz": 0.563}}}, "ground_state": {"method": "r²SCAN", "program": "dft", "energy_above_hull_meV_per_atom": 76, "magnetic_order": "ferromagnetic", "kind_of_order_is_decided_in_this_method": false}, "notes_on_the_results": {"notes": ["By Löwdin's projections, Bi1's p orbital along the axis of Vzz holds 0.55 electrons, and the two across it 0.55 each on average; Bi2's p orbital along the axis of Vzz holds 0.55 electrons, and the two across it 0.52 each on average; Bi3's p orbital along the axis of Vzz holds 0.58 electrons, and the two across it 0.52 each on average. These counts move charge from anions to cations, so they compare only between sites with like neighbours, and to about 0.03 electron. In our tests an imbalance of under 0.2 electron followed the gradient poorly.", "At Al, O1, O2, O3 and O4, a coarser mesh of k-points may change the gradient by up to a quarter, or by 0.04 × 10²¹ V/m² where it is small.", "Where the asymmetry is near 1, Vzz's sign and axis say little.", "The remaining notes are on the crystal's structure and ground state.", "The magnetic order is undecided, since no order with opposed spins was tried.", "By the formula's charges, its Bi has a partly filled s shell, so in the real crystal those ions may split into two valences, and have no moments. In our tests the lowest forms of BaBiO₃, SrBiO₃ and BiO₂ had two Bi sites and no moments."]}, "run_times": {"this_property": ["r²SCAN single point with electric field gradients, 2 runs (19 atoms, spin-polarised, 800 eV cutoff): 2.3 min (392 k-points) and 3.6 min (784 k-points) on 16 vCPUs (AMD EPYC).", "r²SCAN single point (19 atoms, 392 k-points, spin-polarised): 60 s on 16 vCPUs (AMD EPYC).", "Together these used 1.8 vCPU-hours."]}}